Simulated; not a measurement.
{"film": "amorphous In–Ga–Zn oxide (In:Ga:Zn = 1:3:2)", "defect": "one added H", "method": "Plane-wave PAW DFT in VASP 6.6.1, with the potentials In_d, Ga_d_GW, Zn, O and H, at 450 eV, in a periodic amorphous cell of about 72 metal atoms, made self-consistent at the one k-point (¼, ¼, ¼). Each run begins with a rough one in PBEsol, which in a charged cell gives a BRMIX warning, as it starts from neutral atoms. Every run is a single point at a structure that r²SCAN relaxed in our DFT code, in a cell that a learned potential had quenched. A defect's structure is a minimum from a search about one site. It needn't be the lowest there, nor its charge the stable one. The cell has one defect for about 100 O, and a uniform background cancels any charge. Its O are matched to the perfect film's by the least movement, which also names any vacant site, and a distance from the defect is from the nearest of that site and its H. r²SCAN and LAK are meta-GGAs, and HSE06 is a screened hybrid. A quadrupole coupling, as NMR sees it, is C_Q = eQV_zz/h, where V_zz is the largest principal value in size of the electric field gradient at the nucleus, with the atoms at rest and no spin. η is that tensor's asymmetry, from 0 to 1, and near 1 the sign of C_Q means little. Q is 2.85783 for ²H, −25.58 for ¹⁷O, 772 for ¹¹⁵In, 107 for ⁷¹Ga and 122 for ⁶⁷Zn, in mb (Pyykkö, Mol. Phys. 116, 1328, 2018), the last good to 8%. The cores are frozen, so their polarisation is left out. The atoms described are any H, any hydroxyl's O, the nearest metal to any H on metal and, where electrons are trapped, the nearby metal or pair of metals whose spheres gain most s electrons in r²SCAN. Beside an H, those must also match the metals that hold the electrons in our DFT code. If that leaves no O or no metal, the most changed one is added, which is that within 4 Å whose 1s level the defect moves most, up or down. In, Ga and Zn count as bonded to O within 2.65, 2.35 and 2.5 Å, and to H within 2.45, 2.2 and 2.25, and H to O within 1.3.", "film's_making": "The film is modelled by 8 cubic, periodic and stoichiometric cells of 168 atoms, with no surface and no hydrogen of their own. A learned potential cooled each from a melt, at 10 K/ps from 1,900 to 700 K, at no pressure. r²SCAN relaxed the cells to zero pressure, though a cube keeps a shear stress of about 1 GPa, and aged them: it put a vacancy (neutral, and +2) or a proton at each O, or a hydride beside each metal atom, relaxed, undid that and relaxed again, and kept any form that was over 0.04 eV lower with no O–O or metal–metal bond. A wider search can still find lower ones. A sputtered or ALD film isn't made so, and its structure may differ.", "known_errors": "Against PySCF's r²SCAN with all electrons in 11 small molecules, the gradients at In, Ga and Zn were on average 10 to 12% too small with the usual potentials, and 2 to 4% with semicore ones, which free the next s and p shells. With either they were about 4% too small at O, and 3% too large at H. In four cells of amorphous InGaZnO₄, semicore potentials raised In's by 10%, Ga's by 9% and Zn's by 4%. No value here is corrected for that. In five defects' cells with the usual potentials, a cutoff of 600 eV or four k-points moved an element's in r²SCAN by under 1% on average. No larger cell was tried, and no second code has repeated a film.", "lab_check": "Against seven measured couplings of Zn, Ga and O in crystalline oxides and hydroxides, r²SCAN's median miss was 20%, which misses our bar of 15%, LAK's 20% and HSE06's 18%. r²SCAN's were 20 to 26% too small at three Ga, 43% at the one Zn, and up to 17% too large at three O. With semicore potentials, which we tried afterwards, its median miss was 18%. We found none at In or H, or in a film.", "series": "Quadrupole couplings: added H atoms in amorphous In–Ga–Zn oxide (In:Ga:Zn = 1:3:2)", "cell": {"name": "cell 1, site 145", "atoms_with_no_defect": "In12 Ga36 Zn24 O96", "side_Å": 12.82, "film's_density_g/cm³": 5.48}, "charge": "−1", "hydrogen_is": "a hydroxyl", "atoms_within_4_Å_of_the_defect_or_described_below,_by_their_numbers_in_this_cell,_xyz_in_Å": "H 168: 0.00 0.00 0.00; O 128: 0.60 -0.61 -0.45; Ga 41: 2.41 -0.23 0.22; O 79: -1.08 1.86 1.15; O 110: 1.84 1.65 0.36; Zn 54: -0.77 -2.03 -1.45; O 136: -2.40 -1.40 -0.48; O 111: 1.53 -0.26 2.41; In 7: 0.81 1.67 2.22; Zn 63: 1.42 2.20 -1.41; Zn 55: -0.72 0.40 -2.87; O 145: -1.28 -1.05 2.55; In 11: -2.91 0.61 -1.37; O 114: 0.35 -1.36 -3.07; Zn 52: -2.36 -2.04 1.29; O 101: 0.98 1.36 -3.03; O 89: 2.63 -2.19 0.56; Ga 39: 0.38 -1.43 3.18; O 161: 0.25 -3.54 -0.70; O 88: 3.29 0.15 -1.50; Ga 19: -2.81 1.61 1.84; Zn 51: 2.23 -0.67 -2.92; Ga 33: -0.73 3.67 0.71; O 165: 0.00 3.73 -1.04; Ga 14: 2.08 -3.32 -0.80", "about_this_form": ["Its H is bonded as at charge +1, and metals nearby trap the two further electrons. Except in Ga-rich films with no In, such forms nearly always lie over their site's form at +1 in HSE06, even with the Fermi level at the conduction edge.", "The film doesn't go back once this defect is undone, so its changes include a lasting rearrangement."], "nuclei": [{"nucleus": "²H of atom 168", "is": "a hydroxyl's H", "neighbours_(and_how_many_O_each_metal_has)": "nearest O at 0.966 and 2.44 Å; its O has Ga at 1.96 Å (5 O), Zn at 2.21 Å (5 O)", "C_Q_MHz": {"r²SCAN": 0.299, "LAK": 0.299, "HSE06": 0.301}, "η": {"r²SCAN": 0.08, "LAK": 0.09, "HSE06": 0.08}}, {"nucleus": "¹⁷O of atom 128", "is": "a hydroxyl's O", "neighbours_(and_how_many_O_each_metal_has)": "Ga at 1.96 Å (5 O), Zn at 2.21 Å (5 O); H at 0.966 Å", "from_the_defect_Å": 0.97, "in_the_perfect_film": "Zn at 1.95 Å (4 O), Zn at 1.98 Å (5 O), Zn at 2.02 Å (4 O), In at 2.10 Å (5 O)", "moved_from_there_Å": 2.91, "in_the_perfect_film_in_r²SCAN": {"C_Q_MHz": 3.15, "η": 0.52}, "C_Q_MHz": {"r²SCAN": -7.16, "LAK": -7.42, "HSE06": 7.19}, "η": {"r²SCAN": 0.98, "LAK": 0.88, "HSE06": 0.99}}, {"nucleus": "¹¹⁵In of atom 11", "is": "a metal with a share of the trapped electrons", "neighbours": "O at 2.09, 2.17, 2.25 and 2.40 Å; nearest metal Zn at 2.67 Å", "from_the_defect_Å": 3.27, "in_the_perfect_film": "O at 2.05, 2.10, 2.10, 2.20 and 2.28 Å; nearest metal Zn at 3.04 Å", "moved_from_there_Å": 0.29, "s_electrons_gained_in_r²SCAN": 0.12, "in_the_perfect_film_in_r²SCAN": {"C_Q_MHz": -169, "η": 0.53}, "C_Q_MHz": {"r²SCAN": -186, "LAK": -202, "HSE06": -205}, "η": {"r²SCAN": 0.98, "LAK": 0.9, "HSE06": 0.94}}, {"nucleus": "⁶⁷Zn of atom 55", "is": "a metal with a share of the trapped electrons", "neighbours": "O at 1.96, 2.05 and 2.07 Å; nearest metal In at 2.67 Å", "from_the_defect_Å": 2.99, "in_the_perfect_film": "O at 1.95, 1.95, 1.98 and 2.02 Å; nearest metal Zn at 2.82 Å", "moved_from_there_Å": 0.4, "s_electrons_gained_in_r²SCAN": 0.05, "in_the_perfect_film_in_r²SCAN": {"C_Q_MHz": 23.6, "η": 0.33}, "C_Q_MHz": {"r²SCAN": -17.2, "LAK": -17.7, "HSE06": -17.9}, "η": {"r²SCAN": 0.61, "LAK": 0.64, "HSE06": 0.62}}], "other_atoms_within_4_Å": {"columns": "the atom (and its neighbours), its distance from the defect in Å, C_Q in MHz in the perfect film in r²SCAN, the same here in r²SCAN, LAK and HSE06, and η here in r²SCAN", "rows": ["Ga 41 (5 O, was 4 O) 2.43 -15.8 18.8 18.9 19.2 0.87", "O 79 (InGa2) 2.44 5.06 4.38 4.17 4.52 0.46", "O 110 (In2GaZn, was InGaZn) 2.50 3.40 2.38 2.23 2.52 0.81", "Zn 54 (5 O, was 4 O) 2.61 22.9 12.0 12.3 12.3 0.96", "O 136 (InZn3) 2.82 2.19 1.63 1.54 1.71 0.63", "O 111 (InGaZn) 2.87 3.48 2.62 2.40 2.77 0.82", "In 7 (6 O) 2.90 337 327 324 342 0.65", "Zn 63 (4 O) 2.97 -22.4 -31.8 -32.2 -32.9 0.14", "O 145 (Ga2Zn) 3.04 4.38 4.20 3.91 4.37 0.18", "O 114 (GaZn3) 3.37 -3.03 -3.54 -3.44 -3.67 0.90", "Zn 52 (4 O) 3.38 23.3 24.7 25.2 25.2 0.42", "O 101 (GaZn3) 3.46 -2.41 2.28 2.18 2.38 0.63", "O 89 (Ga3) 3.47 6.46 6.02 5.64 6.19 0.42", "Ga 39 (4 O) 3.51 8.7 9.9 9.8 10.3 0.46", "O 161 (Ga2Zn) 3.62 5.88 5.87 5.45 6.06 0.37", "O 88 (Ga2Zn) 3.62 4.64 4.45 4.26 4.54 0.74", "Ga 19 (4 O) 3.72 26.4 27.4 27.3 28.2 0.30", "Zn 51 (5 O) 3.73 -13.9 -17.2 -17.6 -17.7 0.72", "Ga 33 (4 O) 3.80 -14.8 -13.5 -13.6 -14.1 0.19", "O 165 (Ga2Zn2) 3.88 3.67 3.45 3.35 3.55 0.41", "Ga 14 (4 O) 4.00 -14.6 -11.0 -10.9 -11.5 0.28"]}, "run_times": ["r²SCAN ground state, with core levels and field gradients, in VASP, 2 runs (168 to 169 atoms): 764 to 992 s each on 16 vCPUs (AMD EPYC).", "LAK ground state, with core levels and field gradients, in VASP (169 atoms): 719 s on 16 vCPUs (AMD EPYC).", "HSE06 ground state, with core levels and field gradients, in VASP (169 atoms): 4,101 s on 16 vCPUs (AMD EPYC)."]}